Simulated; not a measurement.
{"formula": "Ce6Mg23As", "space_group": "Fm-3m", "property": "vacancy", "of": {"defect": "As vacancy", "charge": 0}, "method": {"name": "r²SCAN supercell, relaxed in a fixed cell", "program": "dft", "known_error": "In 25 pure metals the vacancy's energy was 0.3 eV from the measured one on average and up to 1.1 eV off; no alloy or metallic compound was checked, and of magnetic compounds only two oxides, whose O vacancies were 0.3 and 0.9 eV too high."}, "notes": ["The remaining notes are on the crystal's structure and ground state.", "r²SCAN leaves the 4f electron of trivalent Ce at the Fermi level, which can make an insulator a metal. A partly filled 4f shell has several states in r²SCAN, and a calculation can end in one that is up to 0.1 eV per atom above the lowest.", "r²SCAN can give a metal moments that are too large, or that the real one lacks, and can choose the wrong order."], "caution": "The crystal's structure or ground state is in some doubt; see the notes after the results.", "values": {"formation_energy_with_its_atom_put_in_its_element_eV": null, "element_as": null, "change_of_net_moment_muB": null}, "structure": {"cell": {"a": 14.567}, "sites": [["Ce", "24e", 0.295, 0, 0], ["Mg", "4a", 0, 0, 0], ["Mg", "24d", 0, 0.25, 0.25], ["Mg", "32f", 0.1221, 0.1221, 0.1221], ["Mg", "32f", 0.3281, 0.3281, 0.3281], ["As", "4b", 0.5, 0.5, 0.5]], "relaxed_in": "r²SCAN", "starting_structure": "a measured one from the Crystallography Open Database"}, "ground_state": {"method": "r²SCAN", "program": "dft", "energy_above_hull_meV_per_atom": 0, "magnetic_order": "ferromagnetic", "kind_of_order_is_decided_in_this_method": false}, "notes_on_the_results": {"notes": ["Its energy isn't settled. On one site it lies lower with no atom moved than in any relaxation that finished, so its lowest form wasn't found. In a supercell of 60 atoms that repeats every 10.3 Å, the calculation gave 4.47 eV for the vacancy, against black As (space group Cmce, not its usual form). The cell's net moment changed by +1.55 μB. A lone vacancy's energy in this crystal may be very different, so nothing here counts as a value. A learned potential (PET-OMat) gave DFT its first guess.", "The remaining notes are on the crystal's structure and ground state.", "The magnetic order is undecided, since the lowest states are too close to rank with confidence."]}, "run_times": {"this_property": ["The learned potential PET-OMat, relaxations of a supercell with a vacancy (59 atoms, 1 defect position): 30 s on 16 vCPUs (AMD EPYC).", "r²SCAN relaxation in a fixed cell, with its SCF unconverged, 2 runs (59 atoms, 18 k-points, spin-polarised): 10 to 16 min each on 16 vCPUs.", "r²SCAN relaxation in a fixed cell, 2 runs (59 atoms, 18 k-points, spin-polarised): 32 min (3 steps) and 50 min (6 steps) on 32 vCPUs (AMD EPYC).", "r²SCAN relaxation in a fixed cell (60 atoms, 18 k-points, spin-polarised, 3 steps): 13 min on 16 vCPUs (Intel Xeon).", "r²SCAN single point, 3 runs (spin-polarised): from 65 s (30 atoms, 36 k-points) to 21 min (59 atoms, 96 k-points) on 16 vCPUs, summing to 24 min.", "r²SCAN single point (59 atoms, 18 k-points, spin-polarised): 22 min on 32 vCPUs (AMD EPYC).", "r²SCAN single point, with its SCF unconverged (59 atoms, 18 k-points, spin-polarised): 7.7 min on 16 vCPUs (AMD EPYC).", "Together these used 75 vCPU-hours.", "Its runs, timed or not, include those on the perfect crystal, but not any shared ones behind its element's energy."]}}